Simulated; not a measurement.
{"series": "7.06 guests per nm² at the asymmetric 35.4° boundary (1 -4 1)/(-11 -4 5) (Σ27) of RuAl (CsCl type)", "what_changes": "the guest", "about": "These values are gathered from the members' own records, and the series may have further members that aren't given here. A pair of members is compared in the methods that have both. The methods disagree on it if two put it in opposite orders, each by more than any stated margin, and it's otherwise too close to tell if one is within that margin. Signs are counted likewise. A percentage is null where the mean size is within the margin. Agreement between methods doesn't show that they're right.", "quantities": [{"quantity": "the added specific resistance at 300 K, in fΩ m²", "methods_and_checks": ["Plane-wave DFT, of one flat boundary in a small repeat, which r²SCAN relaxed from learned potentials' proposals. Clean, it has about 1.7 fΩ m² in r²SCAN. A resistance is from the Landauer transmission, and leaves out the perfect crystals' ballistic one. We found no usable measurement of what a known amount of an impurity adds to a boundary's resistance. On elemental metals' clean boundaries this method missed its lab check, as in earlier studies, since real polycrystals resisted up to several times as much. These energies haven't been compared with measurements."], "members": [{"member": "Al in place of Ru", "note": "The added resistance includes any change of the host's own form, which wasn't told apart from the guests' effect. Fewer than two of the independent searches ended on a form that r²SCAN puts within 0.03 J/m² of this one, so a lower one may well exist. Atoms in the middle between the two boundaries lie up to 0.3 Å from the crystal's sites, so the junction is strained where it meets the perfect crystals, and a longer cell may give other values. In r²SCAN: a crystal's potential in the slab strays from its bulk's by over 0.15 eV somewhere, so the slab may be too short.", "r²SCAN": 1.2, "PBEsol": 1.14, "LAK": 1.26}, {"member": "Ru in place of Al", "note": "The added resistance includes any change of the host's own form, which wasn't told apart from the guests' effect. Moments lower the guest's cell of the bulk by 0.44 eV in r²SCAN (with up to 1.4 μB), 0.11 eV in PBEsol (with up to 1.2 μB) and 0.19 eV in RPBE (with up to 1.3 μB). Every method finds them, so they may well be real. The energy takes that state, unrelaxed, but the structure and the resistance are those of the higher state without spin.", "r²SCAN": 0.3, "PBEsol": 0.3, "LAK": 0.29}], "agreement": {"margin": 0.03, "all methods": {"on_each_member's_sign": {"agree": 2, "disagree": 0}, "on_each_pair's_order": {"agree": 1, "disagree": 0}}, "PBEsol against r²SCAN": {"on_each_member's_sign": {"agree": 2, "disagree": 0}, "on_each_pair's_order": {"agree": 1, "disagree": 0}, "mean_difference": -0.03, "mean_absolute_difference_as_percent_of_the_mean_size": 4.0, "mean_absolute_difference_in_changes_between_members_as_percent_of_their_mean_size": 6.7}, "LAK against r²SCAN": {"on_each_member's_sign": {"agree": 2, "disagree": 0}, "on_each_pair's_order": {"agree": 1, "disagree": 0}, "mean_difference": 0.025, "mean_absolute_difference_as_percent_of_the_mean_size": 4.7, "mean_absolute_difference_in_changes_between_members_as_percent_of_their_mean_size": 7.8}}}, {"quantity": "the segregation energy from the bulk, in eV for each guest, which favours the boundary if negative", "methods_and_checks": ["Plane-wave DFT, of one flat boundary in a small repeat, which r²SCAN relaxed from learned potentials' proposals. Clean, it has about 1.7 fΩ m² in r²SCAN. A resistance is from the Landauer transmission, and leaves out the perfect crystals' ballistic one. We found no usable measurement of what a known amount of an impurity adds to a boundary's resistance. On elemental metals' clean boundaries this method missed its lab check, as in earlier studies, since real polycrystals resisted up to several times as much. These energies haven't been compared with measurements."], "members": [{"member": "Al in place of Ru", "note": "The added resistance includes any change of the host's own form, which wasn't told apart from the guests' effect. Fewer than two of the independent searches ended on a form that r²SCAN puts within 0.03 J/m² of this one, so a lower one may well exist. Atoms in the middle between the two boundaries lie up to 0.3 Å from the crystal's sites, so the junction is strained where it meets the perfect crystals, and a longer cell may give other values. In r²SCAN: a crystal's potential in the slab strays from its bulk's by over 0.15 eV somewhere, so the slab may be too short.", "r²SCAN": -0.73, "PBEsol": -0.87, "RPBE": -0.79}, {"member": "Ru in place of Al", "note": "The added resistance includes any change of the host's own form, which wasn't told apart from the guests' effect. Moments lower the guest's cell of the bulk by 0.44 eV in r²SCAN (with up to 1.4 μB), 0.11 eV in PBEsol (with up to 1.2 μB) and 0.19 eV in RPBE (with up to 1.3 μB). Every method finds them, so they may well be real. The energy takes that state, unrelaxed, but the structure and the resistance are those of the higher state without spin.", "r²SCAN": -0.47, "PBEsol": -0.81, "RPBE": -0.67}], "agreement": {"margin": 0.1, "all methods": {"on_each_member's_sign": {"agree": 2, "disagree": 0}, "on_each_pair's_order": {"agree": 0, "disagree": 0, "too_close_to_tell": 1}}, "PBEsol against r²SCAN": {"on_each_member's_sign": {"agree": 2, "disagree": 0}, "on_each_pair's_order": {"agree": 0, "disagree": 0, "too_close_to_tell": 1}, "mean_difference": -0.24, "mean_absolute_difference_as_percent_of_the_mean_size": 40.0, "mean_absolute_difference_in_changes_between_members_as_percent_of_their_mean_size": 76.9}, "RPBE against r²SCAN": {"on_each_member's_sign": {"agree": 2, "disagree": 0}, "on_each_pair's_order": {"agree": 1, "disagree": 0}, "mean_difference": -0.13, "mean_absolute_difference_as_percent_of_the_mean_size": 21.7, "mean_absolute_difference_in_changes_between_members_as_percent_of_their_mean_size": 53.8}}}]}